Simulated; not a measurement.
{"formula": "Pd2PtTe4", "space_group": "C2/m", "property": "orbital make-up of the electronic states", "method": {"name": "r²SCAN, with Löwdin's projections of the states", "program": "our DFT code", "known_error": "In our tests on 61 crystals, our DFT code and VASP agreed within 0.05 eV on a centre and 1 point on a share nine times in ten, but another choice of orbitals often changes a share by 10 to 60% of itself, and typically moves a centre by 0.1 eV, or by 0.3 for an early metal's d and 0.7 for a metal's p."}, "notes": ["Our DFT code projects the states on free atoms' orbitals, made orthogonal by Löwdin's method, and our own script averages over energy, so counts and shares are approximate.", "A shell's centre is the mean energy of the middle 80% of its filled states, over all its element's atoms, and its marks are the means around their 10% and 90% points. Its count includes its share of the bonds, so a formally empty shell has one too.", "Energies are from the Fermi level, and states are counted down to −12 eV, or −17 for Te 5s and Te 5p. A shell may have gaps between its marks, so its centre is a mean and needn't be a level. Weight in a distant band can pull a mark far out, and the centre too.", "Densities of states are of both spins, and are converged to about 5%, except beside narrow peaks and in dips. Those at the Fermi level are averaged over about 0.1 eV, so beside a steep edge they take in its tail.", "The rest of the states lies in shells that aren't named, such as most elements' outer s, or in no orbital, as between the atoms. Most metals' empty p shells aren't projected on, so their neighbours' counts and shares take in part of that weight.", "These states are calculated without spin–orbit coupling, which would split Pt 5d and Te 5p."], "structure": {"cell": {"a": 13.118, "b": 4.201, "c": 6.971, "beta": 120.73}, "sites": [["Pd", "4i", 0.2644, 0, 0.2842], ["Pt", "2a", 0, 0, 0], ["Te", "4i", 0.113, 0, 0.4553], ["Te", "4i", 0.3643, 0, 0.0163]], "relaxed_in": "r²SCAN", "starting_structure": "a calculated one from the Alexandria database"}, "values": {"filled_shells": {"Pd 4d": {"electrons_per_atom": 9.2, "centre_eV": -3.43, "lower_mark_eV": -5.2, "upper_mark_eV": -1.7}, "Pt 5d": {"electrons_per_atom": 8.9, "centre_eV": -3.81, "lower_mark_eV": -5.7, "upper_mark_eV": -1.7}, "Te 5s": {"electrons_per_atom": 1.9, "centre_eV": -11.93, "lower_mark_eV": -13.0, "upper_mark_eV": -6.2}, "Te 5p": {"electrons_per_atom": 4.1, "centre_eV": -3.84, "lower_mark_eV": -6.3, "upper_mark_eV": -0.8}}, "states_at_the_fermi_level_per_eV_per_atom": 0.47, "mean_states_per_eV_per_atom_in_ranges_from_the_fermi_level": {"−1.5 to 0 eV": 0.54, "−0.3 to 0 eV": 0.45, "0 to 0.3 eV": 0.53, "0 to 1.5 eV": 0.57}, "shares_at_the_fermi_level_percent": {"Te 5p": 61, "Pd 4d": 20, "Pt 5d": 9, "Te 5s": 5, "the rest": 5}, "states_at_the_fermi_level_per_eV_per_atom_of_its_element": {"Pd 4d": 0.33, "Pt 5d": 0.3, "Te 5s": 0.037, "Te 5p": 0.49}}, "ground_state": {"method": "r²SCAN", "program": "our DFT code", "energy_above_hull_meV_per_atom": 88, "magnetic_order": "none"}, "notes_on_the_results": {"notes": ["Within 1.5 eV of the Fermi level the density of states, per eV and atom and averaged over about 0.1 eV, is highest (0.68) at +0.70 eV. Within 1.5 eV of the Fermi level it is lowest (0.43) at −0.10 eV."]}, "run_times": {"this_property": ["Our DFT code, r²SCAN single point with density of states (7 atoms, 486 k-points, 3,179-point k-mesh for the density of states): 40 s on 16 vCPUs (AMD EPYC)."]}}